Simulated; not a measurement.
{"formula": "B0.875Ga0.125N", "space_group": "P6_3/mmc", "property": "random alloy", "of": {"alloy": "B1-xGaxN", "x": 0.125}, "method": {"name": "r²SCAN+rVV10 on a special quasirandom cell of 112 atoms, at 0 K and without the entropy of mixing; the gap is HSE06's without spin–orbit coupling, self-consistent on one k-point, plus what a dense mesh adds in the end members, and with degenerate band edges averaged", "program": "The DFT code, and icet 4.0 for the arrangement"}, "notes": ["The distances are means over each shared site's 3 nearest atoms in the structure that is given, and leave out any bond that the cell has formed since.", "Our list of phases has no other structure of this formula, so none was compared."], "caution": "Some of these results are doubtful; see the notes after them.", "structure": {"cell": {"a": 2.551, "c": 7.153}, "sites": [[{"B": 0.875, "Ga": 0.125}, "2c", "1/3", "2/3", 0.25], ["N", "2d", "1/3", "2/3", 0.75]], "relaxed_in": "r²SCAN+rVV10", "starting_structure": "one between the relaxed BN and GaN, both begun in the structure of BN, which is a measured one from the Crystallography Open Database"}, "values": {"band_gap_eV": 5.19, "band_gap_with_spin_orbit_eV": 5.19, "gap_type": null, "bowing_at_this_x_eV": null, "end_members_gaps_in_this_structure_eV": {"BN": 5.52}, "mixing_energy_meV_per_atom": 112.5, "interaction_parameter_eV_per_shared_site": 2.058, "formation_energy_eV_per_atom": -1.179, "density_g_per_cm3": 2.66, "volume_Å3_per_atom": 10.06, "volume_above_vegards_law_percent": 9.3, "mean_lengths_of_the_given_structures_bonds_Å": {"B–N": 1.46, "Ga–N": 1.82}}, "ground_state": {"method": "r²SCAN+rVV10", "program": "dft", "energy_above_hull_meV_per_atom": 143}, "notes_on_the_results": {"notes": ["The cell didn't keep the structure that is given, since its atoms moved up to 1.2 Å from their sites, so its values are those of a distorted form.", "The valence top has only 27% of its weight at H and the conduction bottom has only 36% of its weight at M, unlike an end member's, so the gap counts as neither direct nor indirect. It may be narrower in a larger cell.", "The bowing has no value, since the end members' structures differ too much. Taken as they stand, the gaps would give 3.09 eV.", "That figure is of the gap from H to M, which is 5.58 eV in BN and 5.16 in GaN.", "In the form that it relaxes to, GaN has a gap of 2.74 eV.", "GaN keeps this space group, but differs much from BN in its atoms' places or its cell's shape, and the mixing energy and Vegard's law are taken from that form.", "By a learned potential, GaN would distort in this structure and gain 237 meV per atom. Its energy and volume leave that out, while the alloy's cell was free to distort, so the mixing energy may be too low, and the departure from Vegard's law may be the distortion's.", "Among measured and predicted phases the hull is of BN (P6_3/mmc) and GaN (P6_3mc), and lies 30 meV per atom below those end members.", "The structure is the supercell's average, in BN's symmetry, and the atoms lie up to 1.19 Å from its sites. A learned potential took the relaxation's first steps, and DFT finished it.", "The formation energy is relative to α-rhombohedral B, α-Ga and N₂ molecules."], "on_the_method": {"known_error": "In our tests on crystals other than halides to which it gave 4 to 6 eV, HSE06 missed 14 measured band gaps by 0.4 eV on average, nearly always too narrow, and 28 edges of absorption by as much, either way."}}, "run_times": {"this_property": ["r²SCAN+rVV10 single point, 6 runs (4 atoms): from 3 s (224 k-points) to 5 s (192 k-points, spin-polarised) on 4 vCPUs, summing to 25 s.", "r²SCAN+rVV10 relaxation, 6 runs (4 atoms): from 5 s (180 k-points, 2 steps) to 31 s (324 k-points, 10 steps) on 4 vCPUs, summing to 65 s.", "r²SCAN+rVV10 relaxation (112 atoms, 2×2×2 k-mesh, 7 steps): 50 s on 16 vCPUs (AMD EPYC).", "r²SCAN+rVV10 single point with band energies, 7 runs (4 atoms): from 3 s (28 k-points, bands at 6 k-points) to 5 s (245 k-points, bands at 122 k-points) on 4 vCPUs, summing to 28 s.", "r²SCAN+rVV10 single point with band energies (112 atoms, 1 k-point, bands at 9 k-points): 32 s on 16 vCPUs (AMD EPYC).", "The learned potential PET-MAD, first guess at the structure, which DFT may not use (4 atoms): 23 s on 4 vCPUs (AMD EPYC).", "The learned potential PET-MAD, relaxations of the shaken end members, with the choice of their supercell (112 atoms): 3.3 min on 4 vCPUs (AMD EPYC).", "HSE06 single point with band energies, 4 runs (4 atoms, bands at 6 k-points): from 5 s (192 k-points) to 7 s (28 k-points) on 16 vCPUs (AMD EPYC), summing to 25 s.", "icet and the learned potential PET-MAD, search for a special quasirandom structure, and its relaxation to start DFT from (112 atoms): 7.1 min on 4 vCPUs (AMD EPYC).", "r²SCAN+rVV10+SOC single point with band energies, 2 runs (4 atoms, 28 k-points, bands at 6 k-points): 4 to 5 s each on 4 vCPUs (AMD EPYC).", "HSE06 single point with unfolded bands (112 atoms, 1 k-point, bands at 3 k-points): 9.3 min on 16 vCPUs (AMD EPYC).", "Together these used 3.8 vCPU-hours.", "Its runs, timed or not, include those on its pure end members."]}}